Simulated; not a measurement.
{"material": "amorphous Ti₀.₈P₀.₂O₂.₁ on Ge", "family": "amorphous insulators on silicon, germanium and other cubic channels", "design": {"channel": "Ge", "host": "Ti", "guest": "P", "share": 0.2, "nitrogen": 0}, "what": "one periodic stack of amorphous Ti₀.₈P₀.₂O₂.₁ and Ge(001), with two interfaces", "formula": "Ti32Ge88O100P8", "method": "A stack is periodic, with two abrupt interfaces on Ge(001), and has no native oxide, interlayer, hydrogen or fixed charge. The insulator has just enough extra anions to take the electrons of the faces' cut bonds. The insulator was melted and quenched between the faces by the learned potential PET-MAD, with every mass set to 25 u, under restraints that keep the channel whole, its back bonds free of anions, the anions apart and the film unpolarised. Then r²SCAN relaxed it for up to about eight steps at one k-point, with the channel's inner planes held, and lined up the two sides by the potentials at their atoms. The insulator's edges are medians over 6 cells of the glass alone, which PET-MAD quenched and r²SCAN relaxed. They are from PBE0 with 1/ε∞ of exact exchange, in one snapshot of PET-MAD's zero-point and 300 K vibrations. The channel's edges are HSE06's at r²SCAN's lattice, with the valence edge raised as spin–orbit coupling raises r²SCAN's. The code is our DFT code, but for the channel's lattice and spin–orbit shift and the glass's ε∞, which are VASP's.", "check_against_measurements": {"summary": "This method failed its check, against internal photoemission from one group on 12 channels and photoemission from seven groups on silicon. Between channels, a change in the insulator's conduction edge over the channel's valence edge was 0.68 eV off (root mean square), where 0.5 was allowed and predicting no change gives 0.70. A change of insulator was 0.69 eV off for electrons, against 0.64, and 0.87 for holes, against 0.92. Without silica, both were about twice as far off as predicting no change. Against internal photoemission, the conduction edges of insulators other than silica lay 0.5 eV too low on silicon, on average, and 0.5 eV too high on germanium. Barriers for holes were 0.7 eV too high on average, and Al₂O₃'s and HfO₂'s on silicon 0.9 to 2.3 eV too high. Nine of the alloy channels weren't compared, SiGe among them. The channel's gap, which the barrier for electrons subtracts, is unchecked, as are the density, the permittivity and the bonds.", "properties": {}}, "caveats": ["The potential feels no long-range field, and it sets where the ions near the interface end up, and so the interface's dipole. Melting eight pairs again in r²SCAN moved their mean barriers by up to 0.7 eV, and the standard errors leave that out.", "A stack has a gap if r²SCAN gives it over 0.3 eV at its one k-point. The others are averaged in, and the mean is unsound if they are the majority.", "By our own rule, a cell is partly crystallised if its cations' strongest Bragg peak is over half a perfect crystal's. Glassy ones have 0.15 to 0.4 of it, and some lie between.", "The hybrid's gaps of these glasses can miss those of real films by about 2 eV either way. Silica's is 9.9 eV against a measured 8.9 (Afanas'ev and Stesmans, 2000)."], "this_stack": {"electron_barrier_ev": 1.377, "hole_barrier_ev": 3.354, "r2scan_gap_at_one_k_point_ev": 0.821}, "mean_of_all_stacks": {"electron_barrier_ev": 1.644, "hole_barrier_ev": 3.087, "percent_with_a_gap": 100.0}, "partly_crystallised": false, "strongest_bragg_peak_of_the_cations": 0.192, "mean_atom_of_the_channel_faces": {"bonds_to_insulator_anions": 2.062, "bonds_to_insulator_cations": 0.0, "bonds_along_the_face": 0.0, "share_with_under_four_bonds": 0.0}, "largest_force_left_ev_angstrom": 0.437, "quench_ps": 14.1, "structure_from_learned_potential": {"lattice_angstrom": [[11.361, 0.0, 0.0], [0.0, 11.361, 0.0], [0.0, 0.0, 31.415]], "sites_fractional": [["Ge", 0.9893, 0.9654, 0.4511], ["Ge", 0.2584, 0.2935, 0.4581], ["Ge", 0.9621, 0.4632, 0.4587], ["Ge", 0.267, 0.7443, 0.4522], ["Ge", 0.4657, 0.9701, 0.4591], ["Ge", 0.7667, 0.2474, 0.4455], ["Ge", 0.504, 0.4641, 0.4462], ["Ge", 0.7711, 0.769, 0.4559], ["Ge", 0.116, 0.3804, 0.4082], ["Ge", 0.3582, 0.1218, 0.4153], ["Ge", 0.1282, 0.857, 0.4069], ["Ge", 0.3869, 0.6172, 0.4076], ["Ge", 0.6335, 0.3589, 0.3997], ["Ge", 0.8872, 0.1123, 0.4058], ["Ge", 0.6218, 0.8765, 0.4119], ["Ge", 0.8709, 0.6176, 0.4115], ["Ge", 0.0025, 0.2481, 0.362], ["Ge", 0.2455, 0.9969, 0.3644], ["Ge", 0.9958, 0.7402, 0.3632], ["Ge", 0.2495, 0.5014, 0.3629], ["Ge", 0.4902, 0.2371, 0.3632], ["Ge", 0.7472, 0.9979, 0.3633], ["Ge", 0.5041, 0.7504, 0.3634], ["Ge", 0.751, 0.5007, 0.3615], ["Ge", 0.125, 0.125, 0.3164], ["Ge", 0.375, 0.375, 0.3164], ["Ge", 0.125, 0.625, 0.3164], ["Ge", 0.375, 0.875, 0.3164], ["Ge", 0.625, 0.125, 0.3164], ["Ge", 0.875, 0.375, 0.3164], ["Ge", 0.625, 0.625, 0.3164], ["Ge", 0.875, 0.875, 0.3164], ["Ge", 0.0, 0.0, 0.2712], ["Ge", 0.25, 0.25, 0.2712], ["Ge", 0.0, 0.5, 0.2712], ["Ge", 0.25, 0.75, 0.2712], ["Ge", 0.5, 0.0, 0.2712], ["Ge", 0.75, 0.25, 0.2712], ["Ge", 0.5, 0.5, 0.2712], ["Ge", 0.75, 0.75, 0.2712], ["Ge", 0.125, 0.375, 0.226], ["Ge", 0.375, 0.125, 0.226], ["Ge", 0.125, 0.875, 0.226], ["Ge", 0.375, 0.625, 0.226], ["Ge", 0.625, 0.375, 0.226], ["Ge", 0.875, 0.125, 0.226], ["Ge", 0.625, 0.875, 0.226], ["Ge", 0.875, 0.625, 0.226], ["Ge", 0.0, 0.25, 0.1808], ["Ge", 0.25, 0.0, 0.1808], ["Ge", 0.0, 0.75, 0.1808], ["Ge", 0.25, 0.5, 0.1808], ["Ge", 0.5, 0.25, 0.1808], ["Ge", 0.75, 0.0, 0.1808], ["Ge", 0.5, 0.75, 0.1808], ["Ge", 0.75, 0.5, 0.1808], ["Ge", 0.125, 0.125, 0.1356], ["Ge", 0.375, 0.375, 0.1356], ["Ge", 0.125, 0.625, 0.1356], ["Ge", 0.375, 0.875, 0.1356], ["Ge", 0.625, 0.125, 0.1356], ["Ge", 0.875, 0.375, 0.1356], ["Ge", 0.625, 0.625, 0.1356], ["Ge", 0.875, 0.875, 0.1356], ["Ge", 0.999, 0.0043, 0.0892], ["Ge", 0.2475, 0.2495, 0.0924], ["Ge", 0.0027, 0.5005, 0.0894], ["Ge", 0.25, 0.7482, 0.0884], ["Ge", 0.5053, 0.9969, 0.0914], ["Ge", 0.7537, 0.2464, 0.0908], ["Ge", 0.499, 0.5051, 0.0898], ["Ge", 0.7536, 0.7476, 0.0893], ["Ge", 0.1329, 0.3775, 0.0463], ["Ge", 0.3718, 0.1203, 0.0515], ["Ge", 0.1245, 0.8779, 0.0451], ["Ge", 0.3826, 0.6342, 0.041], ["Ge", 0.6333, 0.3782, 0.0498], ["Ge", 0.8732, 0.1276, 0.0425], ["Ge", 0.6319, 0.878, 0.0452], ["Ge", 0.8827, 0.6251, 0.0433], ["Ge", 0.9916, 0.2718, 0.0021], ["Ge", 0.2731, 0.9832, 0.0031], ["Ge", 0.9909, 0.7691, 0.9984], ["Ge", 0.2851, 0.4722, 0.0018], ["Ge", 0.4908, 0.2583, 0.0142], ["Ge", 0.7762, 0.9739, 0.9971], ["Ge", 0.4956, 0.78, 0.9974], ["Ge", 0.7299, 0.5213, 0.0031], ["O", 0.0598, 0.1571, 0.9698], ["Ti", 0.3732, 0.5457, 0.6729], ["O", 0.3743, 0.6351, 0.807], ["O", 0.5168, 0.5785, 0.697], ["O", 0.6933, 0.9624, 0.746], ["O", 0.7356, 0.6038, 0.6998], ["P", 0.0668, 0.8868, 0.6338], ["Ti", 0.6402, 0.1224, 0.5371], ["O", 0.4978, 0.9426, 0.7973], ["O", 0.7217, 0.0169, 0.947], ["O", 0.9889, 0.4526, 0.8142], ["O", 0.9124, 0.1044, 0.8156], ["O", 0.942, 0.9119, 0.6489], ["O", 0.1211, 0.5266, 0.5766], ["O", 0.3497, 0.541, 0.5406], ["O", 0.8808, 0.8673, 0.9804], ["Ti", 0.4399, 0.6326, 0.5718], ["O", 0.7402, 0.7196, 0.8905], ["O", 0.5431, 0.1722, 0.9719], ["Ti", 0.8321, 0.8006, 0.8526], ["O", 0.919, 0.5265, 0.6363], ["P", 0.8369, 0.2865, 0.7403], ["O", 0.2558, 0.6604, 0.8961], ["O", 0.2087, 0.3614, 0.5057], ["Ti", 0.0764, 0.4077, 0.7647], ["O", 0.4163, 0.8068, 0.868], ["O", 0.0817, 0.7704, 0.7615], ["O", 0.6521, 0.3282, 0.9039], ["O", 0.8094, 0.1545, 0.7309], ["O", 0.3761, 0.9281, 0.6216], ["O", 0.8572, 0.3519, 0.4725], ["O", 0.2044, 0.5008, 0.7857], ["O", 0.2042, 0.2969, 0.7379], ["O", 0.9663, 0.2862, 0.7557], ["O", 0.5171, 0.5866, 0.8978], ["Ti", 0.424, 0.9405, 0.565], ["O", 0.1535, 0.9744, 0.6534], ["P", 0.6221, 0.6088, 0.7259], ["O", 0.3649, 0.0192, 0.8631], ["O", 0.2383, 0.596, 0.6994], ["O", 0.3637, 0.8552, 0.4737], ["Ti", 0.6365, 0.653, 0.9278], ["O", 0.5508, 0.7815, 0.9452], ["Ti", 0.7505, 0.6685, 0.5591], ["O", 0.0815, 0.1364, 0.5774], ["O", 0.7269, 0.995, 0.6577], ["O", 0.4418, 0.786, 0.5552], ["O", 0.0823, 0.0941, 0.8934], ["O", 0.2854, 0.0052, 0.5467], ["Ti", 0.8339, 0.3693, 0.9243], ["O", 0.5915, 0.5678, 0.575], ["O", 0.0272, 0.4942, 0.7228], ["O", 0.4506, 0.9364, 0.7067], ["O", 0.2734, 0.8679, 0.8132], ["O", 0.3758, 0.8806, 0.9863], ["Ti", 0.5551, 0.8923, 0.7462], ["O", 0.7869, 0.4898, 0.55], ["O", 0.3771, 0.6256, 0.6247], ["Ti", 0.1947, 0.887, 0.7641], ["Ti", 0.7672, 0.0458, 0.7911], ["Ti", 0.2656, 0.3902, 0.9011], ["O", 0.0572, 0.6219, 0.8588], ["O", 0.3935, 0.3635, 0.9935], ["O", 0.975, 0.8277, 0.8761], ["P", 0.3314, 0.507, 0.8014], ["O", 0.2091, 0.8774, 0.8876], ["O", 0.8963, 0.2596, 0.8846], ["Ti", 0.918, 0.7864, 0.7503], ["Ti", 0.3221, 0.9686, 0.6717], ["O", 0.5432, 0.3374, 0.8333], ["Ti", 0.0122, 0.2317, 0.6166], ["Ti", 0.7051, 0.954, 0.6019], ["Ti", 0.1269, 0.7046, 0.7026], ["O", 0.7689, 0.0509, 0.5611], ["O", 0.7201, 0.7135, 0.5046], ["O", 0.756, 0.3287, 0.7755], ["P", 0.3175, 0.8953, 0.8596], ["O", 0.4092, 0.4325, 0.7742], ["Ti", 0.9973, 0.1847, 0.8508], ["O", 0.9035, 0.4877, 0.8866], ["Ti", 0.4909, 0.0816, 0.8245], ["Ti", 0.231, 0.1824, 0.7792], ["Ti", 0.106, 0.7451, 0.8966], ["Ti", 0.6432, 0.4313, 0.5446], ["Ti", 0.19, 0.5168, 0.5246], ["O", 0.705, 0.7988, 0.5917], ["O", 0.8793, 0.8721, 0.4731], ["O", 0.382, 0.167, 0.7961], ["O", 0.2433, 0.8352, 0.7124], ["O", 0.428, 0.3361, 0.9022], ["O", 0.9504, 0.69, 0.7046], ["O", 0.0642, 0.0172, 0.4963], ["O", 0.512, 0.0151, 0.5113], ["O", 0.1068, 0.7608, 0.6481], ["O", 0.2211, 0.2431, 0.9237], ["O", 0.6204, 0.2729, 0.557], ["O", 0.5466, 0.1585, 0.8817], ["O", 0.9022, 0.6659, 0.5691], ["O", 0.7632, 0.9346, 0.8335], ["P", 0.0148, 0.4947, 0.8597], ["O", 0.7745, 0.2464, 0.9609], ["O", 0.4041, 0.349, 0.4568], ["O", 0.248, 0.4785, 0.9469], ["O", 0.0754, 0.8882, 0.5848], ["O", 0.746, 0.507, 0.9466], ["O", 0.8305, 0.3686, 0.7012], ["O", 0.9127, 0.938, 0.7362], ["O", 0.6266, 0.6338, 0.9928], ["O", 0.1965, 0.6537, 0.4897], ["O", 0.9494, 0.3826, 0.9661], ["O", 0.3193, 0.1288, 0.6788], ["O", 0.8529, 0.7346, 0.7987], ["Ti", 0.6616, 0.1624, 0.9351], ["O", 0.1707, 0.0415, 0.7612], ["O", 0.563, 0.0198, 0.5859], ["Ti", 0.5817, 0.3627, 0.7722], ["O", 0.6412, 0.1272, 0.8063], ["O", 0.5841, 0.4738, 0.4941], ["Ti", 0.9603, 0.5074, 0.5736], ["O", 0.1333, 0.2893, 0.649], ["O", 0.0124, 0.5035, 0.5095], ["O", 0.6012, 0.7344, 0.7424], ["O", 0.9463, 0.3458, 0.5868], ["O", 0.0653, 0.7234, 0.952], ["O", 0.3587, 0.3913, 0.6642], ["Ti", 0.1277, 0.011, 0.5491], ["P", 0.5397, 0.2982, 0.8787], ["P", 0.1481, 0.1339, 0.9331], ["O", 0.6917, 0.1634, 0.4841], ["O", 0.9236, 0.1467, 0.6554], ["O", 0.2299, 0.0375, 0.9508], ["Ti", 0.8858, 0.5277, 0.6887], ["O", 0.5479, 0.2857, 0.7306], ["O", 0.6276, 0.5258, 0.7633], ["Ti", 0.2601, 0.2746, 0.6809], ["Ti", 0.8572, 0.0322, 0.6861], ["Ti", 0.389, 0.6434, 0.8692], ["O", 0.1111, 0.4135, 0.8789], ["O", 0.3297, 0.4719, 0.8503], ["O", 0.1347, 0.2382, 0.819]]}, "structure_after_r2scan": {"lattice_angstrom": [[11.361, 0.0, 0.0], [0.0, 11.361, 0.0], [0.0, 0.0, 31.415]], "sites_fractional": [["Ge", 0.9835, 0.9719, 0.4507], ["Ge", 0.2599, 0.3059, 0.4562], ["Ge", 0.9579, 0.471, 0.4563], ["Ge", 0.2661, 0.7526, 0.4497], ["Ge", 0.4617, 0.9785, 0.4555], ["Ge", 0.7634, 0.2564, 0.4429], ["Ge", 0.5008, 0.4717, 0.4441], ["Ge", 0.7639, 0.7743, 0.4531], ["Ge", 0.1137, 0.3863, 0.4078], ["Ge", 0.3546, 0.1285, 0.4143], ["Ge", 0.125, 0.8651, 0.4069], ["Ge", 0.3835, 0.6222, 0.4066], ["Ge", 0.6297, 0.3659, 0.3981], ["Ge", 0.8841, 0.118, 0.4055], ["Ge", 0.618, 0.8823, 0.4107], ["Ge", 0.8663, 0.6234, 0.4108], ["Ge", 0.0032, 0.2499, 0.3614], ["Ge", 0.246, 0.9997, 0.3632], ["Ge", 0.9961, 0.743, 0.3627], ["Ge", 0.2493, 0.5027, 0.3619], ["Ge", 0.4895, 0.239, 0.3622], ["Ge", 0.7478, 0.9997, 0.3623], ["Ge", 0.5042, 0.7522, 0.3622], ["Ge", 0.752, 0.503, 0.36], ["Ge", 0.125, 0.125, 0.3164], ["Ge", 0.375, 0.375, 0.3164], ["Ge", 0.125, 0.625, 0.3164], ["Ge", 0.375, 0.875, 0.3164], ["Ge", 0.625, 0.125, 0.3164], ["Ge", 0.875, 0.375, 0.3164], ["Ge", 0.625, 0.625, 0.3164], ["Ge", 0.875, 0.875, 0.3164], ["Ge", 0.0, 0.0, 0.2712], ["Ge", 0.25, 0.25, 0.2712], ["Ge", 0.0, 0.5, 0.2712], ["Ge", 0.25, 0.75, 0.2712], ["Ge", 0.5, 0.0, 0.2712], ["Ge", 0.75, 0.25, 0.2712], ["Ge", 0.5, 0.5, 0.2712], ["Ge", 0.75, 0.75, 0.2712], ["Ge", 0.125, 0.375, 0.226], ["Ge", 0.375, 0.125, 0.226], ["Ge", 0.125, 0.875, 0.226], ["Ge", 0.375, 0.625, 0.226], ["Ge", 0.625, 0.375, 0.226], ["Ge", 0.875, 0.125, 0.226], ["Ge", 0.625, 0.875, 0.226], ["Ge", 0.875, 0.625, 0.226], ["Ge", 0.0, 0.25, 0.1808], ["Ge", 0.25, 0.0, 0.1808], ["Ge", 0.0, 0.75, 0.1808], ["Ge", 0.25, 0.5, 0.1808], ["Ge", 0.5, 0.25, 0.1808], ["Ge", 0.75, 0.0, 0.1808], ["Ge", 0.5, 0.75, 0.1808], ["Ge", 0.75, 0.5, 0.1808], ["Ge", 0.125, 0.125, 0.1356], ["Ge", 0.375, 0.375, 0.1356], ["Ge", 0.125, 0.625, 0.1356], ["Ge", 0.375, 0.875, 0.1356], ["Ge", 0.625, 0.125, 0.1356], ["Ge", 0.875, 0.375, 0.1356], ["Ge", 0.625, 0.625, 0.1356], ["Ge", 0.875, 0.875, 0.1356], ["Ge", 0.9983, 0.0056, 0.0892], ["Ge", 0.2459, 0.2507, 0.0919], ["Ge", 0.0035, 0.5001, 0.0892], ["Ge", 0.2504, 0.748, 0.0883], ["Ge", 0.5035, 0.9981, 0.0913], ["Ge", 0.7512, 0.2488, 0.0909], ["Ge", 0.4993, 0.5044, 0.0892], ["Ge", 0.7532, 0.7473, 0.0891], ["Ge", 0.1313, 0.3767, 0.0439], ["Ge", 0.371, 0.1225, 0.0503], ["Ge", 0.1255, 0.8801, 0.0451], ["Ge", 0.3823, 0.6333, 0.0398], ["Ge", 0.6337, 0.3797, 0.0473], ["Ge", 0.8692, 0.1281, 0.0425], ["Ge", 0.6276, 0.8754, 0.045], ["Ge", 0.8835, 0.625, 0.042], ["Ge", 0.9872, 0.2699, 0.0016], ["Ge", 0.2739, 0.9828, 0.0025], ["Ge", 0.9907, 0.7734, 0.9989], ["Ge", 0.2868, 0.4711, 0.0001], ["Ge", 0.4894, 0.2606, 0.0125], ["Ge", 0.7727, 0.9721, 0.9984], ["Ge", 0.4952, 0.7765, 0.9957], ["Ge", 0.7292, 0.5252, 0.001], ["O", 0.052, 0.1517, 0.9698], ["Ti", 0.3592, 0.5879, 0.6811], ["O", 0.3687, 0.6451, 0.8073], ["O", 0.4904, 0.6587, 0.7109], ["O", 0.6688, 0.9923, 0.7347], ["O", 0.6887, 0.5876, 0.6845], ["P", 0.0602, 0.8976, 0.6376], ["Ti", 0.6237, 0.1406, 0.5328], ["O", 0.4794, 0.9533, 0.7827], ["O", 0.7119, 0.0063, 0.9482], ["O", 0.9914, 0.4601, 0.8138], ["O", 0.906, 0.0968, 0.8148], ["O", 0.9333, 0.9307, 0.6485], ["O", 0.1094, 0.5451, 0.575], ["O", 0.3406, 0.5606, 0.5447], ["O", 0.879, 0.8693, 0.9807], ["Ti", 0.4302, 0.6535, 0.5754], ["O", 0.7352, 0.7187, 0.8852], ["O", 0.5355, 0.1696, 0.9703], ["Ti", 0.8404, 0.7787, 0.8462], ["O", 0.9041, 0.5393, 0.6352], ["P", 0.83, 0.2983, 0.7409], ["O", 0.2596, 0.6752, 0.899], ["O", 0.2114, 0.3809, 0.5031], ["Ti", 0.0695, 0.4268, 0.7621], ["O", 0.4091, 0.8171, 0.8604], ["O", 0.0586, 0.7877, 0.747], ["O", 0.6459, 0.3384, 0.8953], ["O", 0.8079, 0.166, 0.7315], ["O", 0.3452, 0.9633, 0.6152], ["O", 0.8538, 0.3601, 0.4701], ["O", 0.201, 0.5122, 0.7837], ["O", 0.1899, 0.3147, 0.7369], ["O", 0.9609, 0.3041, 0.7545], ["O", 0.5184, 0.5844, 0.8928], ["Ti", 0.4073, 0.9606, 0.5612], ["O", 0.1463, 0.9801, 0.6595], ["P", 0.6194, 0.6318, 0.7231], ["O", 0.3597, 0.0265, 0.8533], ["O", 0.2188, 0.627, 0.7031], ["O", 0.365, 0.8609, 0.4708], ["Ti", 0.634, 0.6522, 0.924], ["O", 0.5384, 0.7737, 0.9413], ["Ti", 0.7395, 0.6865, 0.558], ["O", 0.0831, 0.1489, 0.579], ["O", 0.7252, 0.0308, 0.6514], ["O", 0.4297, 0.8042, 0.5562], ["O", 0.0777, 0.0947, 0.8935], ["O", 0.2709, 0.0179, 0.5372], ["Ti", 0.8244, 0.3673, 0.9214], ["O", 0.5824, 0.5898, 0.5737], ["O", 0.0133, 0.5191, 0.7196], ["O", 0.4766, 0.9471, 0.6862], ["O", 0.2534, 0.8754, 0.8079], ["O", 0.3747, 0.879, 0.9854], ["Ti", 0.5509, 0.9006, 0.7332], ["O", 0.7766, 0.5008, 0.5485], ["O", 0.3732, 0.651, 0.6298], ["Ti", 0.181, 0.8986, 0.7561], ["Ti", 0.7751, 0.0415, 0.7814], ["Ti", 0.2634, 0.3871, 0.9004], ["O", 0.0661, 0.621, 0.8607], ["O", 0.397, 0.3663, 0.9891], ["O", 0.9721, 0.8252, 0.8717], ["P", 0.3255, 0.5177, 0.8022], ["O", 0.2048, 0.8875, 0.8832], ["O", 0.8955, 0.2656, 0.8801], ["Ti", 0.8508, 0.7934, 0.7527], ["Ti", 0.3239, 0.9919, 0.6702], ["O", 0.5335, 0.3021, 0.826], ["Ti", 0.0192, 0.2497, 0.6174], ["Ti", 0.6872, 0.9772, 0.5984], ["Ti", 0.0676, 0.6843, 0.7036], ["O", 0.7517, 0.0691, 0.5571], ["O", 0.7126, 0.7249, 0.5031], ["O", 0.7494, 0.3393, 0.7764], ["P", 0.3073, 0.9031, 0.8521], ["O", 0.4072, 0.4444, 0.7756], ["Ti", 0.9939, 0.1798, 0.8498], ["O", 0.9029, 0.4928, 0.8857], ["Ti", 0.4832, 0.0843, 0.8141], ["Ti", 0.2158, 0.187, 0.7748], ["Ti", 0.1082, 0.7519, 0.8962], ["Ti", 0.6305, 0.4498, 0.5432], ["Ti", 0.1849, 0.5317, 0.5237], ["O", 0.6953, 0.8206, 0.5884], ["O", 0.8732, 0.8756, 0.4697], ["O", 0.3701, 0.1673, 0.7853], ["O", 0.279, 0.8771, 0.7151], ["O", 0.4225, 0.3267, 0.8954], ["O", 0.8887, 0.6929, 0.7067], ["O", 0.0427, 0.0232, 0.4991], ["O", 0.5025, 0.0294, 0.5076], ["O", 0.0792, 0.7682, 0.653], ["O", 0.214, 0.2436, 0.9258], ["O", 0.6022, 0.292, 0.5528], ["O", 0.5503, 0.1504, 0.8813], ["O", 0.8919, 0.6778, 0.5678], ["O", 0.7819, 0.888, 0.806], ["P", 0.0162, 0.4963, 0.8602], ["O", 0.7633, 0.2415, 0.9536], ["O", 0.409, 0.3507, 0.4565], ["O", 0.2511, 0.4816, 0.9445], ["O", 0.078, 0.8984, 0.5887], ["O", 0.7399, 0.5063, 0.9442], ["O", 0.8181, 0.3756, 0.7009], ["O", 0.8804, 0.9465, 0.7346], ["O", 0.6301, 0.6412, 0.9895], ["O", 0.1947, 0.6637, 0.4881], ["O", 0.9369, 0.3753, 0.9646], ["O", 0.3178, 0.1526, 0.6822], ["O", 0.8782, 0.6956, 0.7981], ["Ti", 0.6507, 0.147, 0.9332], ["O", 0.1464, 0.0537, 0.7564], ["O", 0.545, 0.0415, 0.583], ["Ti", 0.5766, 0.3804, 0.7714], ["O", 0.6486, 0.0992, 0.8069], ["O", 0.5807, 0.4945, 0.4916], ["Ti", 0.9512, 0.5203, 0.5703], ["O", 0.1452, 0.3141, 0.6466], ["O", 0.0061, 0.5134, 0.5077], ["O", 0.67, 0.7556, 0.7371], ["O", 0.9479, 0.3594, 0.5869], ["O", 0.0629, 0.7343, 0.9507], ["O", 0.3592, 0.4314, 0.675], ["Ti", 0.1172, 0.0194, 0.5498], ["P", 0.5377, 0.2879, 0.8742], ["P", 0.1426, 0.1323, 0.9338], ["O", 0.6807, 0.1761, 0.4806], ["O", 0.9313, 0.1677, 0.6568], ["O", 0.2253, 0.0349, 0.95], ["Ti", 0.8519, 0.5355, 0.6852], ["O", 0.55, 0.3038, 0.7294], ["O", 0.6273, 0.5462, 0.7597], ["Ti", 0.2637, 0.3014, 0.6826], ["Ti", 0.8529, 0.049, 0.6827], ["Ti", 0.3879, 0.6551, 0.8694], ["O", 0.1083, 0.4099, 0.8788], ["O", 0.3197, 0.4827, 0.8505], ["O", 0.1287, 0.2343, 0.8192]]}, "definitions": "The barrier for holes is the channel's valence edge less the insulator's, and that for electrons is the insulator's conduction edge less the channel's. By our own rule, the glass's valence edge passes over one filled level for every 20 anions, which in oxides usually puts it 0.2 to 0.7 eV under the highest, and with nitrogen can put it further. Its conduction edge passes over up to as many empty levels that are spread over fewer than ten atoms.", "run_times": ["r²SCAN and HSE06 on the channel's crystal in our DFT code (8 atoms): 44 s on 16 vCPUs (Intel Xeon).", "melt, quench and vibrations of the glass with PET-MAD, 6 runs (93 atoms): 1,684 to 2,780 s each on 4 vCPUs (AMD EPYC).", "r²SCAN relaxation of the glass in our DFT code, 6 runs (93 atoms): 206 to 872 s each on 16 vCPUs (AMD EPYC, Intel Xeon).", "levels of the glass in our DFT code, once with HSE06 and twice with dielectric-dependent PBE0, 6 runs (93 atoms): 233 to 575 s each on 16 vCPUs (AMD EPYC, Intel Xeon).", "melt and quench of the insulator on the channel with PET-MAD, 10 runs (228 atoms): 474 to 2,053 s each on 16 vCPUs (AMD EPYC, Intel Xeon).", "r²SCAN relaxation of the stack in our DFT code, 10 runs (228 atoms): 266 to 1,125 s each on 16 vCPUs (AMD EPYC, Intel Xeon)."]}